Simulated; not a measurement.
{"formula": "HgVO3", "space_group": "P-1", "property": "Seebeck coefficient against doping and temperature", "of": {"carriers": "electrons"}, "method": {"name": "Boltzmann equation at a constant relaxation time, on HSE06's bands with spin–orbit coupling, as our own script fitted them to its levels and r²SCAN's", "program": "The DFT code and BoltzTraP2 26.3.1", "known_error": "In our only tests with gaps over 1 eV in r²SCAN, on three oxides and TiCoSb, whose gaps reach 2.2 eV, it fell short of all 14 measured coefficients, typically by a third. Our checks add no k-points between the lines that a note describes, so a value can occasionally be off by several times what they show, above all where many bands cross near an edge, as in a supercell."}, "notes": ["Each mass is that of one parabolic band with as many electrons and the same conductivity or Seebeck coefficient.", "The values without an axis are for grains of all orientations side by side. In so low a symmetry the axes are the conductivity's principal ones, which are found anew at each doping and temperature.", "While one sign of carrier conducts, the coefficient depends on how the relaxation time changes with energy, and not on its length. The second set of values has scattering in proportion to the density of states, which in doped crystals missed measurements by more, nearly always falling short, and sometimes had the wrong sign.", "Doping only moves the Fermi level in the static crystal's bands, which is crude at 10²¹ per cm³. Phonon drag and polarons are left out, and whether the crystal can be so doped or so heated isn't calculated.", "The remaining notes are on the crystal's structure and ground state.", "In our tests on thirteen oxides of pentavalent V, the gap in r²SCAN was from 13% narrower than the measured one to 30% wider, and more often wider."], "caution": "Some of these results are doubtful; see the notes after them.", "values": {"net_doping_per_cm3": [1e+18, 1e+19, 1e+20, 1e+21], "seebeck_coefficient_microvolt_per_K": {"300 K": [-610, -413, -223, -77], "600 K": [-707, -509, -313, -137], "900 K": [-760, -562, -365, -177]}, "seebeck_coefficient_with_scattering_by_density_of_states_microvolt_per_K": {"300 K": [-549, -352, -164, -25], "600 K": [-641, -443, -248, -75], "900 K": [-697, -499, -302, -118]}, "seebeck_coefficient_by_axis_microvolt_per_K": {"best conducting": {"300 K": [-604, -406, -215, -63], "600 K": [-690, -492, -296, -118], "900 K": [-740, -542, -345, -158]}, "second": {"300 K": [-639, -441, -250, -99], "600 K": [-738, -539, -343, -154], "900 K": [-776, -578, -380, -183]}, "third": {"300 K": [-617, -420, -237, -126], "600 K": [-769, -571, -377, -203], "900 K": [-834, -636, -438, -246]}}, "conductivity_over_relaxation_time_1e18_per_ohm_m_s": {"300 K": [0.018, 0.18, 1.7, 13], "600 K": [0.014, 0.14, 1.3, 11], "900 K": [0.011, 0.11, 1.0, 9.1]}, "conductivity_over_relaxation_time_by_axis_1e18_per_ohm_m_s": {"best conducting": {"300 K": [0.041, 0.4, 3.9, 27], "600 K": [0.028, 0.28, 2.7, 21], "900 K": [0.02, 0.2, 2.0, 16]}, "second": {"300 K": [0.009, 0.09, 0.92, 9.2], "600 K": [0.009, 0.09, 0.89, 8.4], "900 K": [0.0078, 0.078, 0.78, 7.1]}, "third": {"300 K": [0.0034, 0.034, 0.32, 3.2], "600 K": [0.0035, 0.035, 0.35, 3.7], "900 K": [0.0037, 0.037, 0.37, 3.9]}}, "fermi_level_above_the_conduction_band_bottom_eV": {"300 K": [-0.12, -0.06, 0.01, 0.12], "600 K": [-0.3, -0.18, -0.06, 0.09], "900 K": [-0.51, -0.33, -0.15, 0.05]}, "conductivity_mass_in_electron_masses": {"300 K": [1.6, 1.6, 1.7, 2.2], "600 K": [2.1, 2.1, 2.1, 2.6], "900 K": [2.7, 2.7, 2.7, 3.1]}, "seebeck_mass_in_electron_masses": {"300 K": [2.5, 2.5, 2.5, 2.7], "600 K": [2.6, 2.6, 2.6, 2.7], "900 K": [2.6, 2.6, 2.6, 2.6]}, "highest_power_factor_over_relaxation_time_1e10_W_per_m_K2_s": {"300 K": 9.8, "600 K": 21, "900 K": 28}, "doping_at_that_power_factor_per_cm3": {"300 K": 3e+20, "600 K": 7e+20, "900 K": 1e+21}, "seebeck_coefficient_at_that_power_factor_microvolt_per_K": {"300 K": -147, "600 K": -163, "900 K": -177}, "gap_of_these_bands_eV": 2.76}, "structure": {"cell": {"a": 3.565, "b": 4.663, "c": 8.658, "alpha": 92.25, "beta": 102.72, "gamma": 89.64}, "sites": [["Hg", "2i", 0.1402, 0.1843, 0.423], ["V", "2i", 0.327, 0.6233, 0.1355], ["O", "2i", 0.2003, 0.4814, 0.909], ["O", "2i", 0.3351, 0.9671, 0.1506], ["O", "2i", 0.4146, 0.5169, 0.3284]], "relaxed_in": "r²SCAN+rVV10", "starting_structure": "a calculated one from the Materials Project"}, "ground_state": {"method": "r²SCAN+rVV10", "program": "dft", "energy_above_hull_meV_per_atom": 0, "magnetic_order": "none"}, "notes_on_the_results": {"notes": ["The bands are r²SCAN's, corrected by a fit to HSE06's own levels at 49 k-points. Near the edges the fit misses a point that is left out of it by about 6 meV, on average.", "The bands have a gap of 2.76 eV, against a gap of 2.07 eV in r²SCAN with spin–orbit coupling.", "Within 0.3 eV of their bottom, the conduction bands have minima at the zone-boundary point k = (0.5, 0.5, −0.5) (one valley). Here k is in the reciprocal axes of the conventional cell. Valleys with a barrier of under 15 meV between them count as one. Where two bands cross, the interpolation can make the crossing look like a valley.", "The sums count the calculated bands' states within 1.2 eV of the band edges, with BoltzTraP2's limit on the Fermi function's argument (fd._FD_XMAX) set to 60. For the second set, our script finds the mean squared velocity at each energy in bins of 0.005 meV, on up to eight randomly shifted k-meshes.", "BoltzTraP2 interpolated the bands from 1,572 k-points that symmetry leaves distinct, and misses further points near the edges by about 1 meV. The crystal's lattice planes lie up to 8.4 Å apart, so each k-point near a band edge was put on a line of 16 across the zone, at right angles to those planes. As a check, the sums were repeated with lines of half as many, and with a Fourier series that is smoother from one line to the next, each time with other random shifts. That changes the given tables of Seebeck coefficients and conductivities by 1% or less, with a coefficient's size taken as at least 86 μV/K and at most 500.", "The highest power factor is sought among the dopings of 10¹⁷ to 10²¹ per cm³ that give the coefficient the carriers' own sign, and leave the Fermi level within 0.5 eV of the gap. At 900 K it is still rising at one of those limits.", "The remaining notes are on the crystal's structure and ground state.", "Learned potentials relaxed some other structures of this formula and put them higher, and DFT didn't calculate them, so one may still be lower."]}, "run_times": {"this_property": ["r²SCAN single point (10 atoms, 80 k-points): 10 s on 4 vCPUs (AMD EPYC).", "r²SCAN single point (10 atoms, 288 k-points): 9 s on 16 vCPUs (AMD EPYC).", "r²SCAN single point with band energies (10 atoms, 80 k-points, bands at 234 k-points): 8 s on 16 vCPUs (AMD EPYC).", "r²SCAN single point with band energies, 2 runs (10 atoms, 80 k-points): 25 s (bands at 15 k-points) and 29 s (bands at 44 k-points) on 4 vCPUs (Intel Xeon).", "r²SCAN+SOC single point with band energies, 10 runs (10 atoms, 80 k-points): from 8 s (bands at 9 k-points) to 32 s (bands at 134 k-points) on 16 vCPUs (AMD EPYC), summing to 3.2 min.", "Gaussian-process model of a hybrid's correction to the bands, 3 runs: 2 to 3 s each on 4 vCPUs (AMD EPYC), summing to 7 s.", "HSE06+SOC single point with band energies, 2 runs (10 atoms, 30 k-points, light settings): 49 s (bands at 15 k-points) and 66 s (bands at 18 k-points) on 16 vCPUs (AMD EPYC).", "r²SCAN+SOC single point with band energies, 7 runs (10 atoms, 80 k-points): from 42 s to 47 s (both of those: bands at 130 k-points) on 16 vCPUs (Intel Xeon), summing to 5.2 min.", "BoltzTraP2, band interpolation and Boltzmann transport, 3 runs (10 atoms, 6 bands): from 25 s (944 irreducible k-points) to 52 s (1,572 irreducible k-points) on 4 vCPUs (AMD EPYC), summing to 2.0 min.", "BoltzTraP2, band interpolation and search for valleys (10 atoms, 6 bands, 669 irreducible k-points): 12 s on 4 vCPUs (AMD EPYC).", "Together these used 3.1 vCPU-hours."]}}